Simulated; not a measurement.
{"formula": "CaAl2O(BO3)2", "space_group": "R-3c", "property": "point defect", "of": {"defect": "O vacancy", "site": ["O", "6a", 0, 0, 0.25]}, "method": {"name": "HSE06 supercell at one k-point, with the atoms held where r²SCAN left them after a search in PBEsol, and corrected for its size", "program": "VASP 6.6.1, with our DFT code for the band gap and the permittivities, and pydefect 0.10.1 for the correction", "known_error": "Seven anion vacancies' levels were 0.5 eV from measured ones on average."}, "notes": ["Only the nearest neighbours are listed, so longer bonds may be left out.", "The remaining notes are on the crystal's structure and ground state.", "The gap in r²SCAN is typically 20 to 30% too narrow, by our tests."], "caution": "Some of these results are doubtful; see the notes after them.", "values": {"host_band_gap_eV": 6.59, "stable_charges": [2, 0], "further_charges_may_be_stable": true, "transition_levels": [{"charges": "+2/0", "above_valence_band_eV": 2.9, "below_conduction_band_eV": 3.69}]}, "structure": {"cell": {"a": 4.821, "c": 46.675}, "sites": [["Ca", "6b", 0, 0, 0], ["Al", "12c", 0, 0, 0.2141], ["B", "12c", 0, 0, 0.1343], ["O", "6a", 0, 0, 0.25], ["O", "36f", 0.0316, 0.4032, 0.0314]], "relaxed_in": "r²SCAN", "starting_structure": "a calculated one from the Materials Project"}, "ground_state": {"method": "r²SCAN", "program": "our DFT code", "energy_above_hull_meV_per_atom": 20, "magnetic_order": "none"}, "notes_on_the_results": {"notes": ["Charges from +2 to 0 were calculated, in a supercell of 96 atoms whose images lie 9.6 Å apart. There, at one mean-value k-point, away from Γ, VASP relaxed about 13 defect structures with PBEsol, and then, with r²SCAN, the best at each charge that the defect held. A relaxation stops, often at its first step in the second functional, once it is predicted to gain under 4 meV more in the first or 8 meV in the second, and that gain is counted. One that runs out of steps may have up to 50 meV left. The size correction (after Kumagai and Oba) uses a static permittivity of 4.1 to 6.3 by axis. Of two sites it is on the one that is lowest at a charge of +2, by 0.78 eV in PBEsol. Its other charges were started only there, and on another site its levels may differ.", "VASP then ran HSE06 on three of the defect's structures and on the perfect cell, with the atoms held. Those are the states that were stable in r²SCAN or might become so, and the hybrid hasn't tested any other charge. The valence-band top is the perfect cell's highest level, moved by r²SCAN's step from its k-point to the true top, and the gap of 6.6 eV is HSE06's by our DFT code.", "As the Fermi level rises through the gap, the defect's charge goes from +2 to 0. (+2/0) lies 2.90 eV above the valence-band top and 3.69 eV below the conduction-band bottom. It takes more than one electron at once (negative U), and there the charge +1 lies 0.47 eV higher. No negative state was found to be stable in the gap.", "Counting from the valence-band top, the study from r²SCAN's energies, in the same gap, has (+2/0) at 2.89 eV.", "At a charge of +2, one O atom nearby moves 2.0 Å, to lie between two empty sites, and then has 1 B at 1.47 Å and 2 Al at 1.84 Å, while 3 other O atoms move 1.1 to 1.8 Å. At a charge of 0, its 2 nearest Al (at first 1.68 Å away) move about 0.3 Å inwards.", "No run was made at a negative charge, since the search stops where PBEsol shows no level of the defect's own for more electrons, so such a state isn't ruled out.", "HSE06 often makes so wide a gap too narrow, by a few tenths of an eV or, in the widest, by over 2 eV, so levels may lie further from one edge or both than is given, and one just inside the true gap may be missed.", "At +2 the search also started with the cation that has lost its O bonded to another anion nearby. The sites were compared without such starts, which only the reported one had. Where that left a charge with several likely forms, r²SCAN relaxed each, and chose among them. A lower form that none of the starts leads to isn't ruled out."]}, "run_times": {"this_property": ["Our DFT code, r²SCAN single point (24 atoms, 49 k-points): 8 s on 4 vCPUs (Intel Xeon 6975P-C).", "Our DFT code, HSE06 single point (24 atoms, 16 k-points): 17 s on 16 vCPUs (AMD EPYC).", "Our DFT code, r²SCAN single point with band energies (24 atoms, 100 k-points, bands at 4 k-points): 10 s on 4 vCPUs (AMD EPYC).", "Our DFT code, r²SCAN DFPT Γ-point phonons, permittivity and Born charges with their ground state (24 atoms, 49 k-points, further k-points of its own for the field's response): 34 s on 16 vCPUs (AMD EPYC).", "pydefect, finite-size charge corrections, 14 runs: 2 to 4 s each on 4 vCPUs, summing to 38 s.", "Its runs, timed or not, include those on the perfect crystal, and the semilocal search for the defect's structures."]}}